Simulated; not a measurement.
{"material": "amorphous B₀.₉Si₀.₁O₀.₃₄N₀.₈ on 4H-SiC", "family": "amorphous insulators on GaN and silicon carbide", "design": {"channel": "4H-SiC", "host": "B", "guest": "Si", "share": 0.1, "nitrogen": 0.7}, "what": "one periodic stack of amorphous B₀.₉Si₀.₁O₀.₃₄N₀.₈ and 4H-SiC(0001), with two interfaces", "formula": "B61C120H24N61O26Si127", "method": "Quenched from the melt with the learned potential PET-MAD, and partly relaxed in r²SCAN with the channel's inner planes held. The barriers use this stack's line-up, HSE06 edges for the channel, and dielectric-dependent PBE0 edges for the vibrating glass. The channel is two mirrored halves, whose backs are capped with hydrogen and face each other across a gap.", "check_against_measurements": {"summary": "Barriers for holes were compared with 18 photoemission values from three groups, mostly of simple oxides on GaN. A change of insulator within one group's values was 0.63 eV off, against 1.03 eV for predicting no change, but among the metal oxides alone it was hardly better than predicting no change. Barriers for electrons failed the same check (1.6 eV off, no better than no change), and oxynitrides, the interface's own dipole and the other properties are unchecked.", "properties": {"barrier for holes": {"bar": "missed, with an error in a change of 0.63 eV, where 0.5 was allowed and predicting no change gives 1.03", "least_change_taken_as_resolved": "0.65 eV"}}, "failed": {"barrier for electrons": "an error in a change of 1.63 eV, against a bar of 0.50 and 1.60 for predicting no change"}}, "known_limit": "Against 12 measured cases on GaN and SiC, ten of this method's conduction edges were within about 0.8 eV, as often high as low. MgO's was about 3 eV too low, and that of an oxide of Al and Ti 1.5 eV too high. So a change in the barrier for electrons between insulators was no better than predicting none.", "caveats": ["By our own rule, a cell is partly crystallised if its cations' strongest Bragg peak is over half a perfect crystal's. Glassy ones have 0.15 to 0.4 of it, and some lie between.", "The hybrid's gaps of these glasses can miss those of real films by about 2 eV either way. Silica's is 9.9 eV against a measured 8.9 (Afanas'ev and Stesmans, 2000), and MgO's barriers on GaN are 2.3 eV for holes and 0.1 for electrons, against a measured 1.2 and 2.8 (Supardan and colleagues, 2019)."], "quench_ps": 13.8, "partly_crystallised": false, "strongest_bragg_peak_of_the_cations": 0.129, "barriers_ev": {"electrons": 1.549, "holes": 1.531}, "r2scan_gap_at_one_k_point_ev": 1.582, "largest_force_left_ev_angstrom": 0.051, "structure_from_learned_potential": {"lattice_angstrom": [[9.228, 5.328, 0.0], [-9.228, 5.328, 0.0], [0.0, 0.0, 46.037]], "sites_fractional": [["Si", 0.0023, 0.5075, 0.5962], ["Si", 0.1687, 0.8394, 0.5932], ["Si", 0.0095, 0.0017, 0.5958], ["Si", 0.1536, 0.323, 0.5964], ["Si", 0.3242, 0.6689, 0.5954], ["Si", 0.3409, 0.1859, 0.5973], ["Si", 0.5041, 0.5094, 0.5948], ["Si", 0.6607, 0.8315, 0.5948], ["Si", 0.5047, 0.0001, 0.5948], ["Si", 0.6662, 0.3317, 0.5939], ["Si", 0.8346, 0.6648, 0.5954], ["Si", 0.8359, 0.1711, 0.5937], ["C", 0.1636, 0.6705, 0.5802], ["C", 0.3393, 0.0112, 0.5833], ["C", 0.1699, 0.1695, 0.5813], ["C", 0.3278, 0.499, 0.5844], ["C", 0.4949, 0.8314, 0.5809], ["C", 0.5047, 0.3423, 0.5814], ["C", 0.6708, 0.6717, 0.5813], ["C", 0.8362, 0.0006, 0.5835], ["C", 0.6674, 0.1666, 0.5801], ["C", 0.8339, 0.4993, 0.5819], ["C", 0.9992, 0.8338, 0.5814], ["C", 0.0008, 0.3401, 0.5815], ["Si", 0.1658, 0.6669, 0.54], ["Si", 0.3349, 0.003, 0.5412], ["Si", 0.1676, 0.1673, 0.5406], ["Si", 0.3317, 0.4994, 0.5416], ["Si", 0.4986, 0.8328, 0.5403], ["Si", 0.5004, 0.3345, 0.5405], ["Si", 0.6677, 0.6676, 0.5404], ["Si", 0.8341, 0.9998, 0.5412], ["Si", 0.6666, 0.1664, 0.5399], ["Si", 0.8338, 0.4997, 0.5406], ["Si", 0.9994, 0.8334, 0.5404], ["Si", 0.0006, 0.3353, 0.5406], ["C", 0.1667, 0.5, 0.527], ["C", 0.3333, 0.8333, 0.527], ["C", 0.1667, 1.0, 0.527], ["C", 0.3333, 0.3333, 0.527], ["C", 0.5, 0.6667, 0.527], ["C", 0.5, 0.1667, 0.527], ["C", 0.6667, 0.5, 0.527], ["C", 0.8333, 0.8333, 0.527], ["C", 0.6667, 1.0, 0.527], ["C", 0.8333, 0.3333, 0.527], ["C", 0.0, 0.6667, 0.527], ["C", 0.0, 0.1667, 0.527], ["Si", 0.1667, 0.5, 0.4859], ["Si", 0.3333, 0.8333, 0.4859], ["Si", 0.1667, 1.0, 0.4859], ["Si", 0.3333, 0.3333, 0.4859], ["Si", 0.5, 0.6667, 0.4859], ["Si", 0.5, 0.1667, 0.4859], ["Si", 0.6667, 0.5, 0.4859], ["Si", 0.8333, 0.8333, 0.4859], ["Si", 0.6667, 1.0, 0.4859], ["Si", 0.8333, 0.3333, 0.4859], ["Si", 0.0, 0.6667, 0.4859], ["Si", 0.0, 0.1667, 0.4859], ["C", 0.1667, 0.6667, 0.4722], ["C", 0.3333, 0.0, 0.4722], ["C", 0.1667, 0.1667, 0.4722], ["C", 0.3333, 0.5, 0.4722], ["C", 0.5, 0.8333, 0.4722], ["C", 0.5, 0.3333, 0.4722], ["C", 0.6667, 0.6667, 0.4722], ["C", 0.8333, 0.0, 0.4722], ["C", 0.6667, 0.1667, 0.4722], ["C", 0.8333, 0.5, 0.4722], ["C", 0.0, 0.8333, 0.4722], ["C", 0.0, 0.3333, 0.4722], ["Si", 0.1667, 0.6667, 0.4312], ["Si", 0.3333, 0.0, 0.4312], ["Si", 0.1667, 0.1667, 0.4312], ["Si", 0.3333, 0.5, 0.4312], ["Si", 0.5, 0.8333, 0.4312], ["Si", 0.5, 0.3333, 0.4312], ["Si", 0.6667, 0.6667, 0.4312], ["Si", 0.8333, 0.0, 0.4312], ["Si", 0.6667, 0.1667, 0.4312], ["Si", 0.8333, 0.5, 0.4312], ["Si", 0.0, 0.8333, 0.4312], ["Si", 0.0, 0.3333, 0.4312], ["C", 1.0, 0.5, 0.4176], ["C", 0.1667, 0.8333, 0.4176], ["C", 0.0, 0.0, 0.4176], ["C", 0.1667, 0.3333, 0.4176], ["C", 0.3333, 0.6667, 0.4176], ["C", 0.3333, 0.1667, 0.4176], ["C", 0.5, 0.5, 0.4176], ["C", 0.6667, 0.8333, 0.4176], ["C", 0.5, 1.0, 0.4176], ["C", 0.6667, 0.3333, 0.4176], ["C", 0.8333, 0.6667, 0.4176], ["C", 0.8333, 0.1667, 0.4176], ["Si", 1.0, 0.5, 0.3765], ["Si", 0.1667, 0.8333, 0.3765], ["Si", 0.0, 0.0, 0.3765], ["Si", 0.1667, 0.3333, 0.3765], ["Si", 0.3333, 0.6667, 0.3765], ["Si", 0.3333, 0.1667, 0.3765], ["Si", 0.5, 0.5, 0.3765], ["Si", 0.6667, 0.8333, 0.3765], ["Si", 0.5, 1.0, 0.3765], ["Si", 0.6667, 0.3333, 0.3765], ["Si", 0.8333, 0.6667, 0.3765], ["Si", 0.8333, 0.1667, 0.3765], ["C", 0.1667, 0.6667, 0.3628], ["C", 0.3333, 0.0, 0.3628], ["C", 0.1667, 0.1667, 0.3628], ["C", 0.3333, 0.5, 0.3628], ["C", 0.5, 0.8333, 0.3628], ["C", 0.5, 0.3333, 0.3628], ["C", 0.6667, 0.6667, 0.3628], ["C", 0.8333, 0.0, 0.3628], ["C", 0.6667, 0.1667, 0.3628], ["C", 0.8333, 0.5, 0.3628], ["C", 0.0, 0.8333, 0.3628], ["C", 0.0, 0.3333, 0.3628], ["H", 0.1667, 0.6667, 0.3396], ["H", 0.3333, 0.0, 0.3396], ["H", 0.1667, 0.1667, 0.3396], ["H", 0.3333, 0.5, 0.3396], ["H", 0.5, 0.8333, 0.3396], ["H", 0.5, 0.3333, 0.3396], ["H", 0.6667, 0.6667, 0.3396], ["H", 0.8333, 0.0, 0.3396], ["H", 0.6667, 0.1667, 0.3396], ["H", 0.8333, 0.5, 0.3396], ["H", 0.0, 0.8333, 0.3396], ["H", 0.0, 0.3333, 0.3396], ["Si", 0.9984, 0.5097, 0.9994], ["Si", 0.1699, 0.8481, 0.9995], ["Si", 0.998, 0.9951, 0.9995], ["Si", 0.1658, 0.3313, 0.0005], ["Si", 0.3295, 0.6644, 0.0009], ["Si", 0.3344, 0.1773, 0.0016], ["Si", 0.5026, 0.5172, 0.999], ["Si", 0.6743, 0.8377, 0.0021], ["Si", 0.4967, 0.0029, 0.0018], ["Si", 0.67, 0.3391, 0.9992], ["Si", 0.8258, 0.664, 0.0027], ["Si", 0.8418, 0.1749, 0.9982], ["C", 0.1675, 0.6753, 0.0121], ["C", 0.3346, 0.0091, 0.0152], ["C", 0.1633, 0.1646, 0.0141], ["C", 0.3307, 0.4986, 0.014], ["C", 0.5005, 0.8349, 0.0128], ["C", 0.5041, 0.3444, 0.012], ["C", 0.6657, 0.6707, 0.0164], ["C", 0.8387, 0.0085, 0.0135], ["C", 0.6704, 0.1701, 0.0118], ["C", 0.8329, 0.5007, 0.0152], ["C", 0.9983, 0.8324, 0.0138], ["C", 0.0032, 0.3416, 0.0122], ["Si", 0.1664, 0.6683, 0.0542], ["Si", 0.333, 0.0014, 0.0554], ["Si", 0.1656, 0.1656, 0.055], ["Si", 0.3332, 0.4994, 0.0548], ["Si", 0.5, 0.8333, 0.0546], ["Si", 0.5014, 0.3362, 0.0541], ["Si", 0.666, 0.6667, 0.0559], ["Si", 0.8349, 0.0019, 0.0547], ["Si", 0.668, 0.1676, 0.0541], ["Si", 0.8331, 0.4997, 0.0553], ["Si", 0.0001, 0.8335, 0.0548], ["Si", 0.0004, 0.3348, 0.0542], ["C", 0.1667, 0.5, 0.0682], ["C", 0.3333, 0.8333, 0.0682], ["C", 0.1667, 1.0, 0.0682], ["C", 0.3333, 0.3333, 0.0682], ["C", 0.5, 0.6667, 0.0682], ["C", 0.5, 0.1667, 0.0682], ["C", 0.6667, 0.5, 0.0682], ["C", 0.8333, 0.8333, 0.0682], ["C", 0.6667, 1.0, 0.0682], ["C", 0.8333, 0.3333, 0.0682], ["C", 0.0, 0.6667, 0.0682], ["C", 0.0, 0.1667, 0.0682], ["Si", 0.1667, 0.5, 0.1094], ["Si", 0.3333, 0.8333, 0.1094], ["Si", 0.1667, 1.0, 0.1094], ["Si", 0.3333, 0.3333, 0.1094], ["Si", 0.5, 0.6667, 0.1094], ["Si", 0.5, 0.1667, 0.1094], ["Si", 0.6667, 0.5, 0.1094], ["Si", 0.8333, 0.8333, 0.1094], ["Si", 0.6667, 1.0, 0.1094], ["Si", 0.8333, 0.3333, 0.1094], ["Si", 0.0, 0.6667, 0.1094], ["Si", 0.0, 0.1667, 0.1094], ["C", 0.1667, 0.6667, 0.1231], ["C", 0.3333, 0.0, 0.1231], ["C", 0.1667, 0.1667, 0.1231], ["C", 0.3333, 0.5, 0.1231], ["C", 0.5, 0.8333, 0.1231], ["C", 0.5, 0.3333, 0.1231], ["C", 0.6667, 0.6667, 0.1231], ["C", 0.8333, 0.0, 0.1231], ["C", 0.6667, 0.1667, 0.1231], ["C", 0.8333, 0.5, 0.1231], ["C", 0.0, 0.8333, 0.1231], ["C", 0.0, 0.3333, 0.1231], ["Si", 0.1667, 0.6667, 0.1641], ["Si", 0.3333, 0.0, 0.1641], ["Si", 0.1667, 0.1667, 0.1641], ["Si", 0.3333, 0.5, 0.1641], ["Si", 0.5, 0.8333, 0.1641], ["Si", 0.5, 0.3333, 0.1641], ["Si", 0.6667, 0.6667, 0.1641], ["Si", 0.8333, 0.0, 0.1641], ["Si", 0.6667, 0.1667, 0.1641], ["Si", 0.8333, 0.5, 0.1641], ["Si", 0.0, 0.8333, 0.1641], ["Si", 0.0, 0.3333, 0.1641], ["C", 1.0, 0.5, 0.1776], ["C", 0.1667, 0.8333, 0.1776], ["C", 0.0, 0.0, 0.1776], ["C", 0.1667, 0.3333, 0.1776], ["C", 0.3333, 0.6667, 0.1776], ["C", 0.3333, 0.1667, 0.1776], ["C", 0.5, 0.5, 0.1776], ["C", 0.6667, 0.8333, 0.1776], ["C", 0.5, 1.0, 0.1776], ["C", 0.6667, 0.3333, 0.1776], ["C", 0.8333, 0.6667, 0.1776], ["C", 0.8333, 0.1667, 0.1776], ["Si", 1.0, 0.5, 0.2188], ["Si", 0.1667, 0.8333, 0.2188], ["Si", 0.0, 0.0, 0.2188], ["Si", 0.1667, 0.3333, 0.2188], ["Si", 0.3333, 0.6667, 0.2188], ["Si", 0.3333, 0.1667, 0.2188], ["Si", 0.5, 0.5, 0.2188], ["Si", 0.6667, 0.8333, 0.2188], ["Si", 0.5, 1.0, 0.2188], ["Si", 0.6667, 0.3333, 0.2188], ["Si", 0.8333, 0.6667, 0.2188], ["Si", 0.8333, 0.1667, 0.2188], ["C", 0.1667, 0.6667, 0.2325], ["C", 0.3333, 0.0, 0.2325], ["C", 0.1667, 0.1667, 0.2325], ["C", 0.3333, 0.5, 0.2325], ["C", 0.5, 0.8333, 0.2325], ["C", 0.5, 0.3333, 0.2325], ["C", 0.6667, 0.6667, 0.2325], ["C", 0.8333, 0.0, 0.2325], ["C", 0.6667, 0.1667, 0.2325], ["C", 0.8333, 0.5, 0.2325], ["C", 0.0, 0.8333, 0.2325], ["C", 0.0, 0.3333, 0.2325], ["H", 0.1667, 0.6667, 0.2557], ["H", 0.3333, 0.0, 0.2557], ["H", 0.1667, 0.1667, 0.2557], ["H", 0.3333, 0.5, 0.2557], ["H", 0.5, 0.8333, 0.2557], ["H", 0.5, 0.3333, 0.2557], ["H", 0.6667, 0.6667, 0.2557], ["H", 0.8333, 0.0, 0.2557], ["H", 0.6667, 0.1667, 0.2557], ["H", 0.8333, 0.5, 0.2557], ["H", 0.0, 0.8333, 0.2557], ["H", 0.0, 0.3333, 0.2557], ["B", 0.7047, 0.6393, 0.8132], ["B", 0.4816, 0.3923, 0.6462], ["N", 0.3342, 0.1897, 0.9631], ["N", 0.7945, 0.4375, 0.8143], ["O", 0.2615, 0.772, 0.772], ["N", 0.1624, 0.2035, 0.8696], ["B", 0.0385, 0.0643, 0.86], ["N", 0.8627, 0.7618, 0.7204], ["N", 0.6164, 0.6427, 0.8362], ["B", 0.8957, 0.5933, 0.8089], ["O", 0.9198, 0.0205, 0.8773], ["N", 0.294, 0.3017, 0.9179], ["N", 0.0784, 0.0362, 0.7216], ["O", 0.4138, 0.0719, 0.9177], ["B", 0.023, 0.2326, 0.9475], ["N", 0.2592, 0.7885, 0.6756], ["B", 0.9468, 0.9052, 0.7322], ["B", 0.9631, 0.2517, 0.6467], ["N", 0.6221, 0.1953, 0.8837], ["N", 0.8616, 0.7054, 0.8164], ["B", 0.2472, 0.2714, 0.7795], ["B", 0.1178, 1.0, 0.8112], ["N", 0.0292, 0.8157, 0.919], ["B", 0.2641, 0.3231, 0.8547], ["N", 0.9799, 0.9604, 0.9602], ["N", 0.7092, 0.8306, 0.9664], ["N", 0.4159, 0.6331, 0.8071], ["O", 0.5141, 0.8448, 0.6739], ["B", 0.6081, 0.6734, 0.646], ["B", 0.426, 0.3524, 0.9054], ["B", 0.9537, 0.7126, 0.705], ["N", 0.6987, 0.6937, 0.6719], ["O", 0.6546, 0.3019, 0.6296], ["B", 0.692, 0.7323, 0.8607], ["B", 0.6771, 0.3217, 0.7985], ["N", 0.0166, 0.5292, 0.6359], ["B", 0.0564, 0.8921, 0.9475], ["B", 0.8357, 0.9763, 0.7779], ["N", 0.1831, 0.9016, 0.9626], ["N", 0.3679, 0.2509, 0.6337], ["Si", 0.6512, 0.034, 0.8117], ["Si", 0.6443, 0.8061, 0.9107], ["O", 0.8293, 0.3187, 0.7179], ["Si", 0.6821, 0.6999, 0.7094], ["O", 0.4327, 0.7826, 0.847], ["O", 0.0939, 0.7647, 0.7157], ["B", 0.1244, 0.9308, 0.6464], ["O", 0.3207, 0.6412, 0.9658], ["N", 0.03, 0.9626, 0.8378], ["N", 0.1325, 0.2552, 0.7595], ["B", 0.0984, 0.3956, 0.6899], ["N", 0.3837, 0.4141, 0.7797], ["B", 0.0564, 0.1112, 0.7457], ["N", 0.1737, 0.8467, 0.6306], ["B", 0.5577, 0.8793, 0.646], ["B", 0.5169, 0.0311, 0.727], ["B", 0.5962, 0.3035, 0.8879], ["N", 0.6441, 0.0323, 0.8486], ["B", 0.3302, 0.2439, 0.6649], ["O", 0.5532, 0.5356, 0.7168], ["B", 0.4139, 0.9171, 0.7707], ["B", 0.5119, 0.1855, 0.7633], ["N", 0.2471, 0.7593, 0.9124], ["O", 0.8372, 0.541, 0.9153], ["N", 0.7168, 0.706, 0.9217], ["B", 0.1326, 0.3827, 0.7475], ["B", 0.8734, 0.3666, 0.8257], ["N", 0.8325, 0.1885, 0.6308], ["N", 0.5867, 0.1814, 0.739], ["B", 0.5548, 0.4243, 0.7019], ["N", 0.5639, 0.3184, 0.7813], ["B", 0.762, 0.0978, 0.9379], ["B", 0.264, 0.644, 0.7617], ["N", 0.2891, 0.6789, 0.6319], ["O", 0.4932, 0.9227, 0.8929], ["N", 0.0947, 0.2674, 0.6323], ["B", 0.9178, 0.8052, 0.8417], ["B", 0.4093, 0.8758, 0.685], ["B", 0.1415, 0.7831, 0.9153], ["O", 0.8306, 0.2862, 0.8504], ["B", 0.3908, 0.7933, 0.9112], ["Si", 0.6729, 0.1694, 0.6433], ["O", 0.6308, 0.8008, 0.7261], ["N", 0.9078, 0.6352, 0.678], ["B", 0.5268, 0.4307, 0.7825], ["B", 0.808, 0.6652, 0.6614], ["B", 0.9134, 0.0705, 0.9038], ["B", 0.9391, 0.5971, 0.6481], ["N", 0.8364, 0.7435, 0.869], ["N", 0.4382, 0.9923, 0.7022], ["B", 0.4016, 0.5656, 0.7791], ["B", 0.142, 0.7666, 0.7894], ["N", 0.5525, 0.3967, 0.8937], ["B", 0.1644, 0.5626, 0.6478], ["B", 0.0535, 0.4982, 0.791], ["B", 0.6825, 0.6763, 0.954], ["B", 0.4373, 0.7688, 0.818], ["N", 0.6387, 0.8156, 0.8748], ["O", 0.9742, 0.523, 0.9639], ["O", 0.1909, 0.5054, 0.672], ["N", 0.1595, 0.2963, 0.963], ["N", 0.5416, 0.9992, 0.6322], ["B", 0.1361, 0.0555, 0.6928], ["B", 0.1126, 0.1535, 0.6464], ["B", 0.2496, 0.7832, 0.6447], ["N", 0.8473, 0.6439, 0.6324], ["B", 0.7024, 0.1725, 0.8606], ["O", 0.7, 0.1951, 0.6777], ["B", 0.2733, 0.037, 0.7861], ["N", 0.1554, 0.9003, 0.7968], ["B", 0.2674, 0.264, 0.9498], ["N", 0.8765, 0.1828, 0.9596], ["N", 0.1421, 0.5024, 0.7668], ["B", 0.434, 0.6435, 0.951], ["N", 0.468, 0.3531, 0.6768], ["N", 0.6203, 0.802, 0.6317], ["N", 0.5079, 0.9184, 0.7479], ["N", 0.9628, 0.2841, 0.6777], ["N", 0.9254, 0.9817, 0.7568], ["N", 0.0298, 0.1978, 0.9162], ["O", 0.6422, 0.5699, 0.7876], ["O", 0.4662, 0.007, 0.9671], ["N", 0.4735, 0.7356, 0.9249], ["B", 0.6914, 0.3009, 0.7223], ["B", 0.4587, 0.5705, 0.8315], ["B", 0.8352, 0.9274, 0.9509], ["N", 0.7611, 0.9818, 0.799], ["N", 0.5163, 0.5762, 0.9623], ["N", 0.3959, 0.0468, 0.7735], ["O", 0.6531, 0.1114, 0.929], ["Si", 0.3524, 0.0424, 0.9507], ["N", 0.1411, 0.94, 0.6776], ["B", 0.541, 0.0709, 0.9067], ["N", 0.0353, 0.6236, 0.7974], ["N", 0.2231, 0.1374, 0.7954], ["O", 0.6929, 0.3532, 0.9632], ["B", 0.5543, 0.8883, 0.8641], ["O", 0.6634, 0.401, 0.711], ["N", 0.1838, 0.1853, 0.6754], ["B", 0.8331, 0.265, 0.6911], ["N", 0.7901, 0.9836, 0.9235], ["O", 0.4774, 0.8995, 0.802], ["B", 0.5168, 0.7919, 0.7421], ["Si", 0.8525, 0.6988, 0.9041], ["N", 0.36, 0.4466, 0.8462], ["O", 0.1295, 0.4028, 0.7188], ["Si", 0.8239, 0.5102, 0.9506], ["B", 0.1617, 0.2408, 0.9009], ["O", 0.6767, 0.189, 0.8004], ["N", 0.7903, 0.6358, 0.9665], ["O", 0.9918, 0.3845, 0.8102], ["N", 0.5327, 0.5304, 0.6325], ["N", 0.0622, 0.0132, 0.6329], ["B", 0.1782, 0.8403, 0.6916], ["N", 0.3995, 0.654, 0.7542]]}, "structure_after_r2scan": {"lattice_angstrom": [[9.228, 5.328, 0.0], [-9.228, 5.328, 0.0], [0.0, 0.0, 46.037]], "sites_fractional": [["Si", 0.0015, 0.5042, 0.5961], ["Si", 0.1676, 0.8362, 0.5929], ["Si", 0.0081, 0.9988, 0.5956], ["Si", 0.1522, 0.319, 0.5964], ["Si", 0.3235, 0.6657, 0.5953], ["Si", 0.3385, 0.1813, 0.597], ["Si", 0.5019, 0.5051, 0.595], ["Si", 0.6601, 0.8281, 0.5948], ["Si", 0.5039, 0.9965, 0.5947], ["Si", 0.6645, 0.3276, 0.5939], ["Si", 0.833, 0.661, 0.5955], ["Si", 0.8347, 0.168, 0.5936], ["C", 0.1629, 0.6677, 0.5799], ["C", 0.3384, 0.0079, 0.5831], ["C", 0.1684, 0.1663, 0.5809], ["C", 0.3267, 0.4959, 0.5842], ["C", 0.4946, 0.8285, 0.5806], ["C", 0.5036, 0.3388, 0.5813], ["C", 0.6693, 0.6678, 0.5813], ["C", 0.835, 0.9978, 0.5833], ["C", 0.6662, 0.1637, 0.58], ["C", 0.8324, 0.4957, 0.5819], ["C", 0.9977, 0.8304, 0.5812], ["C", 1.0, 0.3371, 0.5813], ["Si", 0.1655, 0.6663, 0.54], ["Si", 0.3349, 0.0026, 0.5412], ["Si", 0.1674, 0.1669, 0.5405], ["Si", 0.3314, 0.4987, 0.5416], ["Si", 0.4984, 0.8323, 0.5403], ["Si", 0.5003, 0.3341, 0.5406], ["Si", 0.6676, 0.6669, 0.5405], ["Si", 0.8339, 0.9992, 0.5412], ["Si", 0.6664, 0.166, 0.5399], ["Si", 0.8336, 0.499, 0.5407], ["Si", 0.999, 0.8327, 0.5405], ["Si", 0.0005, 0.3349, 0.5406], ["C", 0.1667, 0.5, 0.527], ["C", 0.3333, 0.8333, 0.527], ["C", 0.1667, 1.0, 0.527], ["C", 0.3333, 0.3333, 0.527], ["C", 0.5, 0.6667, 0.527], ["C", 0.5, 0.1667, 0.527], ["C", 0.6667, 0.5, 0.527], ["C", 0.8333, 0.8333, 0.527], ["C", 0.6667, 1.0, 0.527], ["C", 0.8333, 0.3333, 0.527], ["C", 0.0, 0.6667, 0.527], ["C", 0.0, 0.1667, 0.527], ["Si", 0.1667, 0.5, 0.4859], ["Si", 0.3333, 0.8333, 0.4859], ["Si", 0.1667, 1.0, 0.4859], ["Si", 0.3333, 0.3333, 0.4859], ["Si", 0.5, 0.6667, 0.4859], ["Si", 0.5, 0.1667, 0.4859], ["Si", 0.6667, 0.5, 0.4859], ["Si", 0.8333, 0.8333, 0.4859], ["Si", 0.6667, 1.0, 0.4859], ["Si", 0.8333, 0.3333, 0.4859], ["Si", 0.0, 0.6667, 0.4859], ["Si", 0.0, 0.1667, 0.4859], ["C", 0.1667, 0.6667, 0.4722], ["C", 0.3333, 0.0, 0.4722], ["C", 0.1667, 0.1667, 0.4722], ["C", 0.3333, 0.5, 0.4722], ["C", 0.5, 0.8333, 0.4722], ["C", 0.5, 0.3333, 0.4722], ["C", 0.6667, 0.6667, 0.4722], ["C", 0.8333, 0.0, 0.4722], ["C", 0.6667, 0.1667, 0.4722], ["C", 0.8333, 0.5, 0.4722], ["C", 0.0, 0.8333, 0.4722], ["C", 0.0, 0.3333, 0.4722], ["Si", 0.1667, 0.6667, 0.4312], ["Si", 0.3333, 0.0, 0.4312], ["Si", 0.1667, 0.1667, 0.4312], ["Si", 0.3333, 0.5, 0.4312], ["Si", 0.5, 0.8333, 0.4312], ["Si", 0.5, 0.3333, 0.4312], ["Si", 0.6667, 0.6667, 0.4312], ["Si", 0.8333, 0.0, 0.4312], ["Si", 0.6667, 0.1667, 0.4312], ["Si", 0.8333, 0.5, 0.4312], ["Si", 0.0, 0.8333, 0.4312], ["Si", 0.0, 0.3333, 0.4312], ["C", 1.0, 0.5, 0.4176], ["C", 0.1667, 0.8333, 0.4176], ["C", 0.0, 0.0, 0.4176], ["C", 0.1667, 0.3333, 0.4176], ["C", 0.3333, 0.6667, 0.4176], ["C", 0.3333, 0.1667, 0.4176], ["C", 0.5, 0.5, 0.4176], ["C", 0.6667, 0.8333, 0.4176], ["C", 0.5, 1.0, 0.4176], ["C", 0.6667, 0.3333, 0.4176], ["C", 0.8333, 0.6667, 0.4176], ["C", 0.8333, 0.1667, 0.4176], ["Si", 1.0, 0.5, 0.3765], ["Si", 0.1667, 0.8333, 0.3765], ["Si", 0.0, 0.0, 0.3765], ["Si", 0.1667, 0.3333, 0.3765], ["Si", 0.3333, 0.6667, 0.3765], ["Si", 0.3333, 0.1667, 0.3765], ["Si", 0.5, 0.5, 0.3765], ["Si", 0.6667, 0.8333, 0.3765], ["Si", 0.5, 1.0, 0.3765], ["Si", 0.6667, 0.3333, 0.3765], ["Si", 0.8333, 0.6667, 0.3765], ["Si", 0.8333, 0.1667, 0.3765], ["C", 0.1667, 0.6667, 0.3628], ["C", 0.3333, 0.0, 0.3628], ["C", 0.1667, 0.1667, 0.3628], ["C", 0.3333, 0.5, 0.3628], ["C", 0.5, 0.8333, 0.3628], ["C", 0.5, 0.3333, 0.3628], ["C", 0.6667, 0.6667, 0.3628], ["C", 0.8333, 0.0, 0.3628], ["C", 0.6667, 0.1667, 0.3628], ["C", 0.8333, 0.5, 0.3628], ["C", 0.0, 0.8333, 0.3628], ["C", 0.0, 0.3333, 0.3628], ["H", 0.1667, 0.6667, 0.3396], ["H", 0.3333, 0.0, 0.3396], ["H", 0.1667, 0.1667, 0.3396], ["H", 0.3333, 0.5, 0.3396], ["H", 0.5, 0.8333, 0.3396], ["H", 0.5, 0.3333, 0.3396], ["H", 0.6667, 0.6667, 0.3396], ["H", 0.8333, 0.0, 0.3396], ["H", 0.6667, 0.1667, 0.3396], ["H", 0.8333, 0.5, 0.3396], ["H", 0.0, 0.8333, 0.3396], ["H", 0.0, 0.3333, 0.3396], ["Si", 0.9975, 0.5047, 0.9996], ["Si", 0.169, 0.8426, 0.9995], ["Si", 0.9972, 0.9902, 0.9992], ["Si", 0.1651, 0.3271, 0.9998], ["Si", 0.3285, 0.6601, 0.0009], ["Si", 0.3337, 0.1724, 0.0013], ["Si", 0.5013, 0.5113, 0.9993], ["Si", 0.672, 0.8318, 0.0018], ["Si", 0.4954, 0.9987, 0.0018], ["Si", 0.6687, 0.3337, 0.9995], ["Si", 0.8247, 0.659, 0.0028], ["Si", 0.84, 0.1693, 0.9978], ["C", 0.1665, 0.6709, 0.0123], ["C", 0.3333, 0.0047, 0.0153], ["C", 0.1627, 0.1611, 0.0139], ["C", 0.3294, 0.4945, 0.0141], ["C", 0.4992, 0.8311, 0.0128], ["C", 0.5031, 0.3395, 0.0122], ["C", 0.6646, 0.6661, 0.0166], ["C", 0.8374, 0.0038, 0.0133], ["C", 0.669, 0.1654, 0.0119], ["C", 0.8321, 0.4963, 0.0154], ["C", 0.9974, 0.8283, 0.0139], ["C", 0.0021, 0.337, 0.0119], ["Si", 0.1662, 0.6676, 0.0542], ["Si", 0.3327, 0.0007, 0.0554], ["Si", 0.1654, 0.1649, 0.0548], ["Si", 0.3327, 0.4984, 0.0548], ["Si", 0.4999, 0.8326, 0.0545], ["Si", 0.5012, 0.3353, 0.0542], ["Si", 0.6658, 0.6659, 0.0559], ["Si", 0.8346, 0.0011, 0.0545], ["Si", 0.6679, 0.1667, 0.0541], ["Si", 0.8329, 0.499, 0.0554], ["Si", 0.9998, 0.8327, 0.0548], ["Si", 0.0003, 0.334, 0.054], ["C", 0.1667, 0.5, 0.0682], ["C", 0.3333, 0.8333, 0.0682], ["C", 0.1667, 1.0, 0.0682], ["C", 0.3333, 0.3333, 0.0682], ["C", 0.5, 0.6667, 0.0682], ["C", 0.5, 0.1667, 0.0682], ["C", 0.6667, 0.5, 0.0682], ["C", 0.8333, 0.8333, 0.0682], ["C", 0.6667, 1.0, 0.0682], ["C", 0.8333, 0.3333, 0.0682], ["C", 0.0, 0.6667, 0.0682], ["C", 0.0, 0.1667, 0.0682], ["Si", 0.1667, 0.5, 0.1094], ["Si", 0.3333, 0.8333, 0.1094], ["Si", 0.1667, 1.0, 0.1094], ["Si", 0.3333, 0.3333, 0.1094], ["Si", 0.5, 0.6667, 0.1094], ["Si", 0.5, 0.1667, 0.1094], ["Si", 0.6667, 0.5, 0.1094], ["Si", 0.8333, 0.8333, 0.1094], ["Si", 0.6667, 1.0, 0.1094], ["Si", 0.8333, 0.3333, 0.1094], ["Si", 0.0, 0.6667, 0.1094], ["Si", 0.0, 0.1667, 0.1094], ["C", 0.1667, 0.6667, 0.1231], ["C", 0.3333, 0.0, 0.1231], ["C", 0.1667, 0.1667, 0.1231], ["C", 0.3333, 0.5, 0.1231], ["C", 0.5, 0.8333, 0.1231], ["C", 0.5, 0.3333, 0.1231], ["C", 0.6667, 0.6667, 0.1231], ["C", 0.8333, 0.0, 0.1231], ["C", 0.6667, 0.1667, 0.1231], ["C", 0.8333, 0.5, 0.1231], ["C", 0.0, 0.8333, 0.1231], ["C", 0.0, 0.3333, 0.1231], ["Si", 0.1667, 0.6667, 0.1641], ["Si", 0.3333, 0.0, 0.1641], ["Si", 0.1667, 0.1667, 0.1641], ["Si", 0.3333, 0.5, 0.1641], ["Si", 0.5, 0.8333, 0.1641], ["Si", 0.5, 0.3333, 0.1641], ["Si", 0.6667, 0.6667, 0.1641], ["Si", 0.8333, 0.0, 0.1641], ["Si", 0.6667, 0.1667, 0.1641], ["Si", 0.8333, 0.5, 0.1641], ["Si", 0.0, 0.8333, 0.1641], ["Si", 0.0, 0.3333, 0.1641], ["C", 1.0, 0.5, 0.1776], ["C", 0.1667, 0.8333, 0.1776], ["C", 0.0, 0.0, 0.1776], ["C", 0.1667, 0.3333, 0.1776], ["C", 0.3333, 0.6667, 0.1776], ["C", 0.3333, 0.1667, 0.1776], ["C", 0.5, 0.5, 0.1776], ["C", 0.6667, 0.8333, 0.1776], ["C", 0.5, 1.0, 0.1776], ["C", 0.6667, 0.3333, 0.1776], ["C", 0.8333, 0.6667, 0.1776], ["C", 0.8333, 0.1667, 0.1776], ["Si", 1.0, 0.5, 0.2188], ["Si", 0.1667, 0.8333, 0.2188], ["Si", 0.0, 0.0, 0.2188], ["Si", 0.1667, 0.3333, 0.2188], ["Si", 0.3333, 0.6667, 0.2188], ["Si", 0.3333, 0.1667, 0.2188], ["Si", 0.5, 0.5, 0.2188], ["Si", 0.6667, 0.8333, 0.2188], ["Si", 0.5, 1.0, 0.2188], ["Si", 0.6667, 0.3333, 0.2188], ["Si", 0.8333, 0.6667, 0.2188], ["Si", 0.8333, 0.1667, 0.2188], ["C", 0.1667, 0.6667, 0.2325], ["C", 0.3333, 0.0, 0.2325], ["C", 0.1667, 0.1667, 0.2325], ["C", 0.3333, 0.5, 0.2325], ["C", 0.5, 0.8333, 0.2325], ["C", 0.5, 0.3333, 0.2325], ["C", 0.6667, 0.6667, 0.2325], ["C", 0.8333, 0.0, 0.2325], ["C", 0.6667, 0.1667, 0.2325], ["C", 0.8333, 0.5, 0.2325], ["C", 0.0, 0.8333, 0.2325], ["C", 0.0, 0.3333, 0.2325], ["H", 0.1667, 0.6667, 0.2557], ["H", 0.3333, 0.0, 0.2557], ["H", 0.1667, 0.1667, 0.2557], ["H", 0.3333, 0.5, 0.2557], ["H", 0.5, 0.8333, 0.2557], ["H", 0.5, 0.3333, 0.2557], ["H", 0.6667, 0.6667, 0.2557], ["H", 0.8333, 0.0, 0.2557], ["H", 0.6667, 0.1667, 0.2557], ["H", 0.8333, 0.5, 0.2557], ["H", 0.0, 0.8333, 0.2557], ["H", 0.0, 0.3333, 0.2557], ["B", 0.6944, 0.6111, 0.8142], ["B", 0.4778, 0.3851, 0.6461], ["N", 0.3331, 0.1825, 0.9628], ["N", 0.7874, 0.4079, 0.8144], ["O", 0.2495, 0.7479, 0.7721], ["N", 0.155, 0.1753, 0.8695], ["B", 0.0302, 0.0375, 0.8602], ["N", 0.8543, 0.7454, 0.7202], ["N", 0.6076, 0.6188, 0.8369], ["B", 0.8864, 0.5644, 0.8097], ["O", 0.914, 0.9956, 0.8782], ["N", 0.2896, 0.2858, 0.9171], ["N", 0.0685, 0.0209, 0.7211], ["O", 0.4092, 0.0578, 0.9175], ["B", 0.021, 0.2213, 0.9468], ["N", 0.2533, 0.7801, 0.6752], ["B", 0.9377, 0.8889, 0.7317], ["B", 0.9602, 0.2464, 0.6467], ["N", 0.6156, 0.1719, 0.8829], ["N", 0.8511, 0.675, 0.8172], ["B", 0.2361, 0.248, 0.7796], ["B", 0.1036, 0.9736, 0.8107], ["N", 0.0258, 0.804, 0.9193], ["B", 0.2582, 0.2919, 0.8536], ["N", 0.9777, 0.9516, 0.9598], ["N", 0.707, 0.8201, 0.9664], ["N", 0.4047, 0.6051, 0.8077], ["O", 0.5066, 0.8288, 0.673], ["B", 0.6053, 0.6667, 0.6459], ["B", 0.4221, 0.3323, 0.905], ["B", 0.9446, 0.6965, 0.7049], ["N", 0.6936, 0.6841, 0.6718], ["O", 0.6502, 0.294, 0.6294], ["B", 0.6817, 0.7078, 0.8613], ["B", 0.6649, 0.2926, 0.7998], ["N", 0.015, 0.5234, 0.6358], ["B", 0.0537, 0.8825, 0.9474], ["B", 0.8212, 0.9504, 0.7774], ["N", 0.1809, 0.8936, 0.9625], ["N", 0.3639, 0.2449, 0.6332], ["Si", 0.636, 0.0031, 0.8116], ["Si", 0.6395, 0.7915, 0.911], ["O", 0.8214, 0.2983, 0.719], ["Si", 0.6745, 0.6847, 0.7093], ["O", 0.4208, 0.7523, 0.848], ["O", 0.0859, 0.7513, 0.7151], ["B", 0.1221, 0.925, 0.646], ["O", 0.3173, 0.6324, 0.966], ["N", 0.0178, 0.9363, 0.8375], ["N", 0.1246, 0.2359, 0.7593], ["B", 0.0957, 0.3848, 0.6898], ["N", 0.3742, 0.3883, 0.7801], ["B", 0.0471, 0.0932, 0.7457], ["N", 0.173, 0.8426, 0.6302], ["B", 0.5542, 0.8704, 0.6456], ["B", 0.5116, 0.0098, 0.7278], ["B", 0.5931, 0.2825, 0.8873], ["N", 0.6313, 0.0038, 0.8485], ["B", 0.3274, 0.234, 0.6647], ["O", 0.5492, 0.5196, 0.7166], ["B", 0.3986, 0.8908, 0.7709], ["B", 0.5017, 0.1595, 0.7648], ["N", 0.2394, 0.7402, 0.9122], ["O", 0.8341, 0.5276, 0.9158], ["N", 0.7128, 0.692, 0.922], ["B", 0.1263, 0.3637, 0.7472], ["B", 0.8663, 0.3362, 0.8252], ["N", 0.8302, 0.1852, 0.6305], ["N", 0.5791, 0.1585, 0.7407], ["B", 0.55, 0.407, 0.7023], ["N", 0.5507, 0.2898, 0.7832], ["B", 0.7589, 0.0845, 0.9377], ["B", 0.2548, 0.6213, 0.7618], ["N", 0.2869, 0.6734, 0.6317], ["O", 0.4853, 0.9036, 0.8932], ["N", 0.0909, 0.2598, 0.6321], ["B", 0.9085, 0.7789, 0.8418], ["B", 0.4047, 0.8617, 0.6848], ["B", 0.1368, 0.7684, 0.9158], ["O", 0.8243, 0.256, 0.85], ["B", 0.3843, 0.777, 0.9113], ["Si", 0.6701, 0.1628, 0.6433], ["O", 0.6215, 0.7825, 0.7266], ["N", 0.898, 0.6185, 0.678], ["B", 0.5152, 0.4028, 0.7838], ["B", 0.8013, 0.6528, 0.6614], ["B", 0.9099, 0.0532, 0.9039], ["B", 0.9328, 0.5855, 0.6482], ["N", 0.8284, 0.7211, 0.8692], ["N", 0.4413, 0.9779, 0.7023], ["B", 0.3915, 0.5396, 0.7796], ["B", 0.1304, 0.741, 0.7895], ["N", 0.5472, 0.374, 0.893], ["B", 0.1632, 0.557, 0.6483], ["B", 0.0469, 0.4737, 0.7913], ["B", 0.6786, 0.6644, 0.9542], ["B", 0.4241, 0.7393, 0.8188], ["N", 0.6303, 0.7932, 0.8751], ["O", 0.9727, 0.5157, 0.9642], ["O", 0.1883, 0.4961, 0.6721], ["N", 0.1579, 0.289, 0.9622], ["N", 0.5409, 0.9924, 0.6319], ["B", 0.1293, 0.0436, 0.6925], ["B", 0.1117, 0.1476, 0.6463], ["B", 0.2463, 0.7772, 0.6444], ["N", 0.8441, 0.6368, 0.6324], ["B", 0.6938, 0.1452, 0.86], ["O", 0.6975, 0.1873, 0.6776], ["B", 0.2598, 0.011, 0.7859], ["N", 0.1394, 0.8737, 0.7959], ["B", 0.266, 0.256, 0.9492], ["N", 0.8739, 0.1717, 0.9591], ["N", 0.1322, 0.4803, 0.7665], ["B", 0.4294, 0.6311, 0.9513], ["N", 0.4668, 0.3399, 0.6763], ["N", 0.6196, 0.7958, 0.6314], ["N", 0.4937, 0.8936, 0.7486], ["N", 0.9591, 0.2758, 0.6777], ["N", 0.916, 0.9631, 0.7566], ["N", 0.0265, 0.1821, 0.9157], ["O", 0.6322, 0.542, 0.7886], ["O", 0.4639, 0.0007, 0.9673], ["N", 0.4673, 0.7198, 0.925], ["B", 0.6822, 0.2778, 0.7238], ["B", 0.4506, 0.5445, 0.8318], ["B", 0.8324, 0.9161, 0.9509], ["N", 0.7432, 0.9476, 0.7986], ["N", 0.5125, 0.5653, 0.9626], ["N", 0.3836, 0.0207, 0.7742], ["O", 0.6481, 0.095, 0.9288], ["Si", 0.3498, 0.0342, 0.9506], ["N", 0.1333, 0.9284, 0.6772], ["B", 0.5348, 0.0529, 0.9065], ["N", 0.0276, 0.5979, 0.7983], ["N", 0.2076, 0.1105, 0.7949], ["O", 0.6913, 0.3437, 0.9635], ["B", 0.5435, 0.8621, 0.8641], ["O", 0.65, 0.3752, 0.7127], ["N", 0.1814, 0.1757, 0.6754], ["B", 0.8289, 0.2534, 0.6915], ["N", 0.786, 0.9702, 0.9235], ["O", 0.4628, 0.8693, 0.8029], ["B", 0.5061, 0.7693, 0.7428], ["Si", 0.8484, 0.6846, 0.9044], ["N", 0.3544, 0.4166, 0.8458], ["O", 0.128, 0.3874, 0.7185], ["Si", 0.8216, 0.5004, 0.9511], ["B", 0.1571, 0.2208, 0.9002], ["O", 0.6637, 0.1591, 0.8011], ["N", 0.7867, 0.625, 0.9668], ["O", 0.9869, 0.3583, 0.8102], ["N", 0.5293, 0.5236, 0.6326], ["N", 0.0606, 0.0083, 0.6324], ["B", 0.1676, 0.8267, 0.6909], ["N", 0.3899, 0.6305, 0.755]]}, "definitions": "The barrier for holes is the channel's valence edge less the insulator's, and that for electrons is the insulator's conduction edge less the channel's. By our own rule, the glass's valence edge passes over one filled level for every 20 anions, which in oxides usually puts it 0.2 to 0.7 eV under the highest, and with nitrogen can put it further. Its conduction edge passes over up to as many empty levels that are spread over fewer than ten atoms.", "run_times": ["r²SCAN and HSE06 on the channel's crystal (8 atoms): 8 s on 16 vCPUs (Intel Xeon).", "melt, quench and vibrations of the glass with PET-MAD, 6 runs (146 atoms): 2,178 to 2,902 s each on 4 vCPUs (AMD EPYC).", "r²SCAN relaxation of the glass in the DFT code, 5 runs (146 atoms): 243 to 672 s each on 16 vCPUs (Intel Xeon).", "levels of the glass in the DFT code, once with HSE06 and twice with dielectric-dependent PBE0, 5 runs (146 atoms): 299 to 509 s each on 16 vCPUs (Intel Xeon).", "r²SCAN relaxation of the glass in the DFT code, with no result: 959 s on 16 vCPUs (Intel Xeon).", "melt and quench of the insulator on the channel with PET-MAD, 10 runs (323 atoms): 762 to 2,171 s each on 16 vCPUs (AMD EPYC, Intel Xeon).", "r²SCAN relaxation of the stack in the DFT code, 10 runs (419 atoms): 166 to 948 s each on 16 vCPUs (Intel Xeon)."]}